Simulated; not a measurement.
{"formula": "Mg4Cu2Ga5", "space_group": "P2/m", "property": "electric field gradients and quadrupole couplings", "method": {"name": "r²SCAN", "program": "dft", "known_error": "In our tests on 74 crystals, 83 quadrupole couplings of various elements lay typically 10% from the measured ones, and within 25% four times in five, though small ones can be far off."}, "notes": ["The gradients are for atoms at rest. Vzz is the tensor's principal value of largest size. A coupling is the size of eQVzz/h, for the isotope's tabulated quadrupole moment Q (Stone, IAEA, INDC(NDS)-0833, 2021). A site's number counts its element's sites in the structure's order."], "caution": "Some of these results are doubtful; see the notes after them.", "values": {"sites": {"Mg1": {"Vzz_1e21_V_per_m2": 0.55, "asymmetry": 0.45, "isotope": "25Mg", "quadrupole_coupling_size_MHz": 2.66, "highest_NQR_line_MHz": 0.768}, "Mg2": {"Vzz_1e21_V_per_m2": -0.39, "asymmetry": 0.53, "isotope": "25Mg", "quadrupole_coupling_size_MHz": 1.87, "highest_NQR_line_MHz": 0.535}, "Cu": {"Vzz_1e21_V_per_m2": 2.95, "asymmetry": 0.5, "Vzz_axis": "along b", "isotope": "63Cu", "quadrupole_coupling_size_MHz": 15.7, "highest_NQR_line_MHz": 8.17}, "Ga1": {"Vzz_1e21_V_per_m2": 4.39, "asymmetry": 0.96, "isotope": "69Ga", "quadrupole_coupling_size_MHz": 18.1, "highest_NQR_line_MHz": 10.4}, "Ga2": {"Vzz_1e21_V_per_m2": -5.88, "asymmetry": 0.9, "isotope": "69Ga", "quadrupole_coupling_size_MHz": 24.3, "highest_NQR_line_MHz": 13.7}, "Ga3": {"Vzz_1e21_V_per_m2": -5.72, "asymmetry": 0.97, "isotope": "69Ga", "quadrupole_coupling_size_MHz": 23.7, "highest_NQR_line_MHz": 13.6}}}, "structure": {"cell": {"a": 6.733, "b": 3.123, "c": 8.905, "beta": 94.5}, "sites": [["Mg", "2m", 0.2388, 0, 0.5522], ["Mg", "2m", 0.3324, 0, 0.1179], ["Cu", "2n", 0.4382, 0.5, 0.3637], ["Ga", "1b", 0, 0.5, 0], ["Ga", "2n", 0.0667, 0.5, 0.3002], ["Ga", "2n", 0.3113, 0.5, 0.8314]], "relaxed_in": "r²SCAN", "starting_structure": "a calculated one from the Alexandria database"}, "ground_state": {"method": "r²SCAN", "program": "dft", "energy_above_hull_meV_per_atom": 74, "magnetic_order": "none"}, "notes_on_the_results": {"notes": ["By Löwdin's projections, Cu's d orbitals hold 9.81 electrons, and dxy + dx²−y² − (dxz + dyz)/2 − dz² is −0.05, with z along the axis of Vzz. These counts move charge from anions to cations, so they compare only between sites with like neighbours, and to about 0.03 electron. A positive imbalance makes Vzz more positive, but uneven p orbitals, which aren't counted, often outweigh it.", "At Mg1, Mg2, Ga1, Ga2 and Ga3, a coarser mesh of k-points may change the gradient by up to a quarter, or by 0.04 × 10²¹ V/m² where it is small.", "Where the asymmetry is near 1, Vzz's sign and axis say little."]}, "run_times": {"this_property": ["r²SCAN single point with electric field gradients, 2 runs (11 atoms): 14 s (480 k-points) and 21 s (980 k-points) on 16 vCPUs (AMD EPYC).", "r²SCAN single point (11 atoms, 480 k-points): 18 s on 16 vCPUs (AMD EPYC).", "Together these used 14 vCPU-minutes."]}}